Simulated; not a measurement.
{"property": "migration barrier of a dopant or an impurity", "host": "BeO", "host_structure": "wurtzite", "guest": "B", "defect": "interstitial B", "charge": -1, "unpaired_electrons": 0, "choice_of_charge": "A rough first look in r²SCAN tried the charges +3, +1 and −1. This one was taken as the lowest of those over part of the gap. It needn't be the stable one at a given Fermi level.", "definition": "The highest point of the lowest path that was found on which the guest can travel without end in at least one direction, counted from the defect's lowest form (a form is a relaxed local minimum), at a fixed charge and spin. As for diffusion in equilibrium, the path needn't pass through that form, though a guest that starts there has to get out of it first. The guest may take a host atom's site while that atom stays beside it (within 3.3 Å for the lowest form, unless the path has a lower one, and about 4.6 Å on the way, or 0.3 Å more in the larger cell). It leaves out the energy to form the defect, and any trapping at others.", "method": "Plane-wave PAW DFT in our DFT code, on the host's r²SCAN lattice, with the supercell fixed and all atoms free. Forms were relaxed from many starts and joined by climbing-image elastic bands, in r²SCAN at 420 eV, in 144 sites with one mean-value k-point. The search then went on from its low forms and hops in 432 sites with the Γ point. In all it took 173 relaxations and 142 bands in r²SCAN. r²SCAN's barrier is from single points on the deciding structures, at 520 eV with one mean-value k-point. HSE06's adds to each of those the change from r²SCAN to HSE06 in the 144-site cell, where both relaxed the forms and the bands. HSE06 had no search of its own. The barrier has no spin polarisation. Single points at 420 eV, with the searches' k-points, then tested the lowest form and the highest saddle against r²SCAN's triplet and, if that lay under 2.5 eV above, against a start with opposite spins. Warnings about magnetism can come from those. A charged cell has a uniform background, and no correction, which would nearly cancel in a barrier. There is no zero-point, thermal, spin–orbit or added dispersion term.", "known_errors": "Against measured barriers of interstitials, r²SCAN missed 13 in covalent semiconductors, mostly silicon, by 0.11 eV on average (at worst 0.75 too low); 5 of H, Li and He in TiO₂, SnO₂ and In₂O₃ by 0.42 eV on average (at worst 1.15 too low); and 10 loosely measured ones, most in nitrides, by 0.43 eV on average (at worst 1.15 too low). HSE06 did about as well. None was of a halogen or in HfO₂, ZrO₂ or Al₂O₃, and a measured barrier can include trapping or be along a harder direction. The search can miss a lower form or path. A second one, with other random starts and twice the effort, moved 3 of 97 barriers by over 0.1 eV. VASP, on the same structures, came within 0.02 eV of 18 r²SCAN barriers of closed-shell defects in hosts with a gap, on average, and 0.11 at worst.", "migration_barrier_eV": {"r2SCAN": 0.82, "HSE06": 0.78}, "r2SCAN_barrier_is_for_travel": "within the (0 0 1) plane", "directions": {"about": "These are r²SCAN's as relaxed, and those by extent count from form A. Directions and planes are in the conventional cell, and stand for their equivalents, which together may span more dimensions than one path does. All but the lowest had a lighter search, and so are upper bounds.", "r2SCAN_barriers_by_extent_of_travel_eV": {"within the (0 0 1) plane": 0.82, "in all three dimensions": 1.25}}, "path": {"about": "Structures and energies here are r²SCAN's as relaxed, before the final single points, and energies count from form A. A letter stands for all of a form's copies by symmetry, and a hop may be taken either way. Up to five of the lowest forms are listed, with those on the path. Other atoms than those named may lie well off their sites.", "forms": {"A": {"r2SCAN_energy_eV": 0.0, "is": "B 0.4 Å from a site of O, with a displaced O atom 1.4 Å from it. Nearest to the guest are 1 O at 1.38 Å and 2 Be at 1.72 to 1.73 Å."}, "B": {"r2SCAN_energy_eV": 0.21, "is": "B 0.4 Å from a site of O, with a displaced O atom 1.4 Å from it. Nearest to the guest are 1 O at 1.36 Å and 2 Be at 1.69 to 1.75 Å."}, "C": {"r2SCAN_energy_eV": 0.27, "is": "B 0.5 Å from a site of O, with a displaced O atom 1.3 Å from it. Nearest to the guest are 1 O at 1.34 Å, 3 Be at 1.71 to 1.89 Å and 1 Be at 2.10 Å."}, "D": {"r2SCAN_energy_eV": 0.28, "is": "B 0.3 Å from a site of O, with a displaced O atom 1.4 Å from it. Nearest to the guest are 1 O at 1.35 Å and 2 Be at 1.72 to 1.78 Å."}, "E": {"r2SCAN_energy_eV": 0.81, "is": "B between the sites. Nearest to the guest are 2 O at 1.56 to 1.57 Å and 6 Be at 1.86 to 2.01 Å."}}, "hops": [{"hop": 1, "between": ["B", "A"], "largest_moves": "O by 0.8 Å", "r2SCAN_energies_along_it_eV": [0.21, 0.26, 0.31, 0.18, 0.0]}, {"hop": 2, "between": ["B", "E"], "largest_moves": "B by 1.4 Å", "r2SCAN_energies_along_it_eV": [0.21, 0.45, 0.64, 0.82, 0.81], "is_the_highest": true}], "a_sequence_of_hops_that_repeats": [1, 2, 2, 1], "at_the_highest_saddle": "Nearest to the guest are 2 O at 1.49 to 1.67 Å and 5 Be at 1.79 to 1.98 Å."}, "other_spins_with_energies_over_this_lowest_form": [{"unpaired_electrons": 2, "lowest_form_eV": {"r2SCAN": 0.12, "HSE06": 0.26}, "top_of_its_path_eV": {"r2SCAN": 1.94, "HSE06": 2.17}}], "r2SCAN_as_relaxed_by_sites_in_the_supercell_eV": {"144": 0.95, "432": 0.82, "144, for the larger cell's form and saddle": 0.95}, "structures": {"about": "The cells are the host's r²SCAN ones. The atoms are those within 4.5 Å of the guest, in Å from it, as r²SCAN relaxed them. The saddle needn't lie beside the lowest form.", "space_group": "P6_3mc (186)", "conventional_cell_ang": [[2.69, 0.0, 0.0], [-1.345, 2.33, 0.0], [0.0, 0.0, 4.37]], "supercell_ang": [[0.0, 13.979, 0.0], [-12.106, 6.99, 0.0], [0.0, 0.0, 17.479]], "lowest_form": ["B 0.00 0.00 0.00", "O 0.77 0.45 1.05", "Be -1.35 -0.78 0.73", "Be 0.30 0.17 -1.69", "Be 1.86 -0.66 0.91", "Be 0.36 1.95 0.91", "O -1.16 -0.67 -2.13", "O -1.19 -2.32 0.19", "O -2.62 0.13 0.19", "Be 0.31 0.18 2.66", "O 1.61 -2.14 0.22", "O -1.05 2.47 0.22", "O -1.14 -0.66 2.41", "O 0.27 1.77 -2.11", "O 1.67 -0.65 -2.12", "Be -1.11 -2.16 -1.46", "Be -2.43 0.12 -1.46", "Be 0.23 -2.93 0.74", "Be -2.43 1.66 0.74", "Be 1.59 -2.14 -1.46", "Be -1.06 2.45 -1.46", "O 3.06 0.14 0.19", "O 1.65 2.58 0.19", "O 1.79 -0.76 2.55", "O 0.24 1.94 2.55", "Be 2.95 0.14 -1.47", "Be 1.59 2.48 -1.47", "Be 2.94 1.70 0.74", "O 0.26 -2.94 -1.99", "O -2.42 1.70 -1.99", "Be -1.09 -2.18 2.93", "Be -2.43 0.15 2.93", "O 0.26 -2.96 2.40", "O -2.43 1.71 2.40", "Be -1.12 -0.64 -3.71", "O 2.95 1.70 -2.00", "Be -2.49 -3.02 0.74", "Be -3.87 -0.64 0.74", "Be 1.64 -2.24 2.98", "Be -1.13 2.55 2.98", "Be 0.26 1.73 -3.71", "Be 1.63 -0.64 -3.71", "O 2.94 1.70 2.41", "O 0.26 0.15 -4.22", "Be 3.01 0.14 2.99", "Be 1.62 2.54 2.99", "Be 2.95 -2.97 0.74", "Be -1.09 4.04 0.74", "O -2.46 -2.97 -2.01", "O -3.81 -0.64 -2.01", "O -3.82 -2.20 0.20", "Be 4.36 -0.63 0.73", "Be 1.63 4.10 0.73"], "highest_saddle": ["B 0.00 0.00 0.00", "O -1.44 0.38 0.05", "O 0.07 -1.66 0.15", "Be 0.71 1.41 0.84", "Be -1.31 -1.04 0.85", "Be 1.29 0.56 -1.27", "Be -0.97 0.59 -1.55", "Be 1.72 -0.56 0.80", "Be 0.26 -1.49 -1.49", "O 2.10 0.88 0.21", "O -1.13 -0.92 -2.15", "O 0.30 1.57 -2.12", "O -1.07 -0.88 2.42", "O 1.68 -0.86 -2.05", "Be -2.44 1.44 0.70", "O 0.41 1.52 2.46", "O 0.38 2.98 0.19", "O 1.70 -0.81 2.41", "O -2.53 -1.76 0.18", "Be -0.97 0.72 2.88", "Be 0.28 -3.18 0.72", "Be -2.42 -1.65 -1.50", "Be 0.34 -1.60 2.90", "O 2.98 -1.57 0.19", "Be 0.35 3.03 -1.48", "O -2.38 1.49 -2.05", "Be 1.74 0.75 2.96", "O -2.34 1.48 2.35", "Be 3.00 -1.58 -1.47", "Be 3.28 1.61 0.74", "O 0.31 -3.17 -2.02", "O -2.34 2.99 0.17", "O -3.81 0.70 0.18", "Be -0.97 3.75 0.71", "Be -3.79 -0.86 0.70", "O 0.33 -3.16 2.37", "Be -1.04 -0.86 -3.74", "Be 0.35 1.51 -3.70", "O 3.13 1.56 -2.05", "Be -3.71 0.71 -1.49", "Be -2.34 3.01 -1.49", "Be 1.68 -0.82 -3.67", "Be -2.42 -3.26 0.72", "O -1.04 -3.99 0.18", "Be -2.40 -1.64 2.95", "O 3.11 1.53 2.42", "Be 1.72 3.82 0.70", "Be 0.37 3.06 2.92", "O 1.65 -3.91 0.18", "O -3.74 -0.85 -2.02", "Be -1.02 -3.94 -1.48", "Be 2.99 -3.12 0.71", "O -1.02 0.71 -4.24", "O 3.11 3.13 0.19", "O -1.01 3.82 -2.01", "O -2.38 -3.20 -2.02", "O -3.72 -0.84 2.37", "Be 1.65 -3.91 -1.48", "Be 3.04 -1.60 2.90"]}, "warnings_in_any_run_including_those_set_aside": {"cutoff_below_recommended": "The cutoff of 420 eV is below the recommended 500 eV.", "neb_end_point": "The last end point is at least 0.060 eV higher than another geometry on the same side of the energy maximum, so the barrier from this end point is underestimated.", "lost_moment": "An atom or the cell lost its initial magnetic moment.", "changed_spin": "The magnetic moment of an atom or the cell changed by 0.2 Bohr magnetons between two SCF runs.", "neb_electronic_states": "The barrier may be based on energies from two different electronic states."}, "run_times": ["a first look at one charge, with several r²SCAN relaxations side by side, in our DFT code (145 atoms): 236 s on 16 vCPUs (AMD EPYC).", "a stretch of the search, which is many r²SCAN relaxations and elastic bands, in our DFT code, 7 runs (145 to 433 atoms): 687 to 7,324 s each on 16 vCPUs (AMD EPYC).", "r²SCAN single point, in our DFT code, 6 runs (145 atoms): 12 to 29 s each on 16 vCPUs (AMD EPYC).", "r²SCAN single point, at the higher cutoff and on the finer mesh, in our DFT code, 7 runs (433 atoms): 66 to 206 s each on 16 vCPUs (AMD EPYC).", "relaxations in r²SCAN and then in HSE06, in our DFT code, 3 runs (145 atoms): 92 to 203 s each on 16 vCPUs (AMD EPYC).", "elastic bands in r²SCAN and then in HSE06, with their ends' relaxations, in our DFT code, 4 runs (145 atoms): 398 to 1,329 s each on 16 vCPUs (AMD EPYC).", "HSE06 single point, in our DFT code, 2 runs (145 atoms): 49 to 89 s each on 16 vCPUs (AMD EPYC).", "r²SCAN single points that test a closed shell against spin-polarised states, in our DFT code (433 atoms): 329 s on 16 vCPUs (AMD EPYC).", "r²SCAN and HSE06 single points that test a closed shell against spin-polarised states, in our DFT code, 2 runs (145 atoms): 174 to 252 s each on 16 vCPUs (AMD EPYC)."]}